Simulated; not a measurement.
{"material": "amorphous SiO₂/largely crystalline HfO₂ with an oxide layer of 75% Mg and 25% Ta", "family": "dipole layers between amorphous silica and largely crystalline hafnia", "design": {"dopant": "Mg", "codopant": "Ta", "share": 25}, "added_cations_1e14_per_cm2": {"Mg": 5.44, "Ta": 1.81}, "method": "Learned potentials made this structure. NEP89 quenched the two films, and PET-MAD relaxed them, and then, with every mass set to 25 u, melted the middle of the stack at 5000 K, held it at 3200 K for 4.5 ps, cooled it to 1400 K in 9 ps and then to 100 K, and relaxed it. r²SCAN at 500 eV (PAW, Γ point, dipole correction) then relaxed it for up to 12 steps, towards 0.12 eV/Å. Atoms tagged 0 stayed where the potentials put them, and those tagged 2 moved as one body. The undoped stacks' and crystalline oxides' values were calculated beforehand in the DFT code, with the same PAW files. A threshold shift is the vacuum step of a blank, which is the same stack with a layer of HfO₂, less this stack's.", "check_against_measurements": "This method missed its check: for six elements, differences between mean shifts were 0.32 V off, where 0.25 was allowed and predicting no change gives 0.44. That supports a large change's direction, and not its size. The other quantities are unchecked.", "limits": "There is no silicon channel, gate metal or fixed charge, and the layer was put at the interface by hand. The potentials have no explicit long-range electrostatics. PET-MAD's energies favour large dipoles more than r²SCAN's do, so it probably exaggerates differences between layers. The slab's free faces can set its gap. The melt's height is fixed by an assumed volume for each oxide, which the added thickness mostly repeats.", "note": "This is one small glass. Its step scatters from glass to glass by 0.6 to 1.2 V, depending on the layer, so only the mean of many is a prediction. A state's shares are as the DFT code divides it among the atoms, and another division would give other shares.", "zero_of_the_shifts": "The blank only adds HfO₂ to HfO₂, which should shift nothing, yet its vacuum step lies 0.26 ± 0.05 V from that of the stack with no layer, for an unknown cause. So the zero of these shifts is unsure by about that much, and those from the blank were mostly more negative than the measured ones.", "threshold_shift_of_all_cells_V": {"mean": -0.267, "standard_error": 0.081, "cells": 128, "mean_from_the_stack_with_no_layer": -0.003}, "r2SCAN": {"vacuum_step_hafnia_less_silica_eV": -1.829, "slab_gap_eV": 3.285, "highest_filled_state_shares": {"Si": 0.03, "O": 0.95, "Hf": 0.0, "Mg": 0.01, "Ta": 0.0}, "lowest_empty_state_shares": {"Si": 0.0, "O": 0.39, "Hf": 0.54, "Mg": 0.0, "Ta": 0.07}, "threshold_shift_V": -0.088, "largest_force_left_eV_per_angstrom": 0.085, "dopants": {"Mg": {"effective_coordination_number": 4.39, "oxygen_bond_angstrom": 2.036, "share_of_its_oxygens_on_Si": 0.38, "share_of_its_oxygens_on_Hf": 0.77}, "Ta": {"effective_coordination_number": 5.8, "oxygen_bond_angstrom": 2.009, "share_of_its_oxygens_on_Si": 0.15, "share_of_its_oxygens_on_Hf": 0.85}}, "Si_O_Si_bridges": 40, "oxygens_on_one_Si": 16, "O_O_bonds": 0}, "structure_from_the_learned_potentials": {"cell_angstrom": [10.5, 10.5, 28.0], "elements": "Si Si O O Si O Si O O O O O Si O O O Si O O O O Si O O Si O O O O O Si O O O O O O Si O O Si O O O Si O O O O O O Si O Si O O O Si O Si Si O Si Si Si Si Si O Si O Si O O O O Hf O Hf O O Hf O O Hf Hf Hf O Hf Hf O Hf O O O O O O O O Hf Hf O O O Hf Hf O Hf O O O O O Hf O O Hf Hf O O O Hf O O O O O Hf O O O Hf Hf O O O O Hf Hf Hf O O O O Mg Mg O Mg Mg Ta O O Ta Mg O O Mg O O O O O O", "tags": "1110110010101001010011110011100110001110111001110010000001111010000001102221222211111211211112222121222122122211211222111121112111222122112121211111111111111111111", "positions_angstrom": [[10.231, 7.493, 11.22], [9.868, 4.518, 11.046], [9.464, 7.616, 9.784], [8.092, 8.083, 7.498], [0.149, 2.802, 8.84], [9.495, 8.231, 12.46], [3.524, 4.917, 7.523], [3.116, 3.634, 6.578], [3.469, 0.221, 10.548], [4.098, 6.416, 5.031], [4.303, 5.89, 11.158], [0.769, 2.7, 5.602], [2.081, 8.066, 12.506], [2.774, 8.664, 6.001], [2.64, 6.227, 7.164], [7.683, 1.395, 9.434], [5.498, 5.743, 5.663], [0.151, 4.219, 9.626], [1.29, 6.825, 5.075], [4.812, 10.078, 5.595], [3.558, 8.71, 12.32], [4.482, 4.554, 10.265], [10.342, 5.922, 11.598], [4.132, 3.216, 11.135], [6.309, 0.128, 5.789], [5.06, 5.32, 7.17], [3.868, 9.175, 17.255], [5.82, 7.354, 12.594], [3.371, 4.475, 9.078], [6.863, 2.955, 7.232], [2.055, 2.389, 6.558], [5.084, 2.03, 8.776], [1.474, 9.423, 13.278], [10.346, 6.828, 7.416], [1.585, 2.335, 8.116], [8.13, 5.674, 8.51], [6.027, 4.002, 12.768], [6.948, 0.489, 10.619], [6.301, 1.69, 11.503], [6.619, 6.899, 5.607], [0.256, 1.806, 11.628], [0.037, 1.677, 9.989], [6.654, 6.851, 10.322], [3.594, 10.123, 8.03], [2.75, 7.057, 5.77], [8.258, 4.64, 10.864], [5.974, 4.467, 9.684], [5.859, 10.14, 9.744], [6.418, 1.572, 5.03], [9.166, 7.465, 5.175], [9.908, 0.702, 12.363], [3.431, 10.082, 6.424], [10.021, 4.987, 5.665], [7.791, 7.989, 5.89], [2.642, 0.963, 6.06], [6.151, 4.342, 5.056], [6.517, 0.387, 7.374], [5.213, 7.264, 11.033], [1.262, 8.024, 11.085], [4.324, 9.768, 9.52], [5.316, 2.689, 12.21], [9.66, 3.036, 7.585], [7.265, 5.412, 9.85], [9.029, 7.041, 8.337], [10.364, 6.546, 5.805], [6.956, 3.012, 5.599], [6.589, 1.735, 8.26], [8.534, 3.008, 5.203], [9.867, 3.431, 6.01], [7.583, 9.952, 11.599], [7.865, 10.185, 15.612], [7.341, 9.453, 5.337], [5.913, 7.434, 22.964], [8.306, 9.182, 20.957], [3.106, 0.433, 22.911], [2.362, 6.163, 15.151], [5.584, 2.183, 21.153], [9.723, 0.429, 21.442], [5.913, 0.434, 22.964], [3.056, 9.184, 20.954], [5.473, 5.609, 13.802], [4.349, 1.739, 17.239], [1.808, 1.588, 12.032], [3.078, 0.198, 12.684], [3.089, 2.27, 18.759], [7.057, 9.182, 22.541], [1.393, 9.64, 17.688], [8.274, 2.178, 18.816], [4.471, 7.433, 21.437], [9.474, 3.868, 19.381], [2.775, 8.96, 18.941], [9.461, 2.287, 17.253], [9.645, 5.576, 17.455], [5.584, 5.682, 21.152], [3.055, 2.184, 20.955], [0.664, 0.43, 22.967], [3.055, 5.686, 20.955], [3.896, 5.812, 17.088], [8.354, 3.934, 22.916], [0.349, 3.785, 17.568], [1.809, 5.68, 22.542], [5.913, 3.934, 22.966], [0.334, 9.182, 21.154], [1.51, 1.984, 17.642], [7.058, 5.682, 22.542], [1.809, 2.181, 22.542], [3.724, 5.071, 14.193], [7.058, 2.182, 22.542], [0.663, 3.931, 22.97], [3.104, 3.933, 22.91], [6.977, 0.625, 18.902], [4.171, 7.422, 19.326], [8.305, 2.184, 20.958], [8.218, 5.548, 18.795], [8.04, 8.956, 14.549], [3.105, 7.433, 22.913], [9.721, 7.431, 21.442], [4.472, 3.934, 21.438], [3.873, 0.375, 19.362], [7.129, 3.728, 18.213], [1.625, 7.21, 18.813], [2.938, 5.682, 18.861], [0.333, 5.681, 21.155], [6.495, 6.141, 18.113], [4.509, 1.736, 13.273], [8.703, 9.747, 17.017], [0.333, 2.181, 21.157], [9.924, 9.932, 13.808], [4.328, 3.965, 19.111], [6.468, 8.804, 18.211], [0.665, 7.431, 22.967], [1.81, 9.18, 22.541], [9.721, 3.93, 21.443], [6.33, 0.174, 15.952], [8.354, 7.433, 22.917], [8.355, 0.432, 22.915], [1.092, 7.689, 15.951], [4.918, 1.506, 15.365], [4.473, 0.434, 21.439], [5.614, 4.586, 17.065], [5.584, 9.184, 21.151], [9.073, 7.641, 19.086], [8.305, 5.685, 20.957], [6.141, 5.929, 15.589], [5.333, 0.02, 17.958], [3.386, 1.966, 9.569], [9.49, 0.366, 19.302], [5.186, 7.494, 17.408], [0.076, 0.602, 17.143], [8.082, 9.409, 18.842], [8.778, 0.776, 14.901], [4.393, 8.174, 9.936], [2.289, 9.257, 15.857], [0.073, 7.342, 17.59], [5.644, 3.305, 15.517], [3.448, 7.904, 15.148], [7.514, 8.444, 12.703], [0.67, 10.33, 15.383], [1.412, 4.754, 16.233], [10.25, 3.303, 12.026], [1.746, 4.077, 19.015], [1.779, 6.742, 13.325], [3.337, 0.187, 14.815]]}, "structure_after_r2SCAN": {"cell_angstrom": [10.5, 10.5, 28.0], "elements": "Si Si O O Si O Si O O O O O Si O O O Si O O O O Si O O Si O O O O O Si O O O O O O Si O O Si O O O Si O O O O O O Si O Si O O O Si O Si Si O Si Si Si Si Si O Si O Si O O O O Hf O Hf O O Hf O O Hf Hf Hf O Hf Hf O Hf O O O O O O O O Hf Hf O O O Hf Hf O Hf O O O O O Hf O O Hf Hf O O O Hf O O O O O Hf O O O Hf Hf O O O O Hf Hf Hf O O O O Mg Mg O Mg Mg Ta O O Ta Mg O O Mg O O O O O O", "tags": "1110110010101001010011110011100110001110111001110010000001111010000001102221222211111211211112222121222122122211211222111121112111222122112121211111111111111111111", "positions_angstrom": [[10.048, 7.642, 11.239], [9.856, 4.657, 10.991], [9.341, 7.707, 9.772], [8.092, 8.083, 7.498], [0.158, 2.875, 8.827], [9.234, 8.264, 12.502], [3.524, 4.917, 7.523], [3.116, 3.634, 6.578], [3.398, 0.299, 10.543], [4.098, 6.416, 5.031], [4.196, 5.863, 11.079], [0.769, 2.7, 5.602], [1.789, 8.328, 12.568], [2.774, 8.664, 6.001], [2.64, 6.227, 7.164], [7.656, 1.369, 9.455], [5.498, 5.743, 5.663], [0.149, 4.314, 9.58], [1.29, 6.825, 5.075], [4.812, 10.078, 5.595], [3.286, 8.91, 12.417], [4.453, 4.521, 10.231], [10.323, 6.073, 11.501], [4.084, 3.188, 11.086], [6.309, 0.128, 5.789], [5.06, 5.32, 7.17], [3.23, 9.629, 17.23], [5.589, 7.347, 12.575], [3.345, 4.43, 9.048], [6.863, 2.955, 7.232], [2.055, 2.389, 6.558], [5.089, 2.026, 8.773], [1.182, 9.65, 13.407], [10.346, 6.828, 7.416], [1.585, 2.335, 8.116], [8.13, 5.674, 8.51], [5.846, 4.08, 12.757], [6.911, 0.52, 10.674], [6.31, 1.769, 11.522], [6.619, 6.899, 5.607], [0.159, 1.978, 11.602], [-0.02, 1.782, 9.979], [6.565, 6.86, 10.301], [3.594, 10.123, 8.03], [2.75, 7.057, 5.77], [8.235, 4.719, 10.868], [5.954, 4.466, 9.674], [5.811, 10.133, 9.848], [6.418, 1.572, 5.03], [9.166, 7.465, 5.175], [9.714, 0.938, 12.301], [3.431, 10.082, 6.424], [10.021, 4.987, 5.665], [7.791, 7.989, 5.89], [2.642, 0.963, 6.06], [6.151, 4.342, 5.056], [6.517, 0.387, 7.374], [5.113, 7.223, 10.997], [0.999, 8.367, 11.136], [4.264, 9.808, 9.566], [5.261, 2.719, 12.183], [9.66, 3.036, 7.585], [7.227, 5.437, 9.834], [9.029, 7.041, 8.337], [10.364, 6.546, 5.805], [6.956, 3.012, 5.599], [6.589, 1.735, 8.26], [8.534, 3.008, 5.203], [9.867, 3.431, 6.01], [7.527, 10.032, 11.743], [7.341, 10.458, 15.493], [7.341, 9.453, 5.337], [5.194, 7.886, 22.913], [7.586, 9.635, 20.906], [2.386, 0.885, 22.861], [1.926, 6.469, 15.146], [4.864, 2.636, 21.102], [9.003, 0.882, 21.391], [5.193, 0.886, 22.914], [2.336, 9.636, 20.904], [5.116, 5.592, 13.862], [3.839, 2.25, 17.222], [1.693, 1.728, 12.002], [2.901, 0.369, 12.703], [2.468, 2.718, 18.698], [6.337, 9.635, 22.491], [0.725, 9.997, 17.573], [7.662, 2.608, 18.749], [3.752, 7.886, 21.387], [8.816, 4.306, 19.318], [2.098, 9.397, 18.871], [8.847, 2.682, 17.171], [9.042, 6.015, 17.394], [4.864, 6.135, 21.101], [2.336, 2.636, 20.904], [-0.056, 0.882, 22.917], [2.336, 6.139, 20.904], [3.276, 6.188, 17.033], [7.634, 4.386, 22.865], [-0.278, 4.213, 17.461], [1.089, 6.132, 22.492], [5.193, 4.386, 22.915], [-0.386, 9.634, 21.104], [0.905, 2.38, 17.588], [6.338, 6.135, 22.492], [1.089, 2.633, 22.491], [3.288, 5.374, 14.164], [6.338, 2.634, 22.492], [-0.056, 4.383, 22.919], [2.384, 4.385, 22.86], [6.348, 1.065, 18.835], [3.499, 7.87, 19.268], [7.585, 2.636, 20.907], [7.597, 5.994, 18.728], [7.579, 9.134, 14.569], [2.385, 7.886, 22.863], [9.001, 7.883, 21.392], [3.752, 4.386, 21.387], [3.198, 0.822, 19.305], [6.525, 4.144, 18.116], [0.979, 7.627, 18.721], [2.293, 6.118, 18.817], [-0.387, 6.133, 21.105], [5.831, 6.55, 18.111], [4.42, 1.785, 13.236], [8.126, 10.141, 16.964], [-0.387, 2.634, 21.106], [9.45, 10.156, 13.678], [3.668, 4.417, 19.126], [5.832, 9.233, 18.173], [-0.055, 7.883, 22.916], [1.09, 9.632, 22.49], [9.001, 4.383, 21.392], [5.827, 0.523, 15.86], [7.634, 7.886, 22.866], [7.635, 0.884, 22.864], [0.556, 8.018, 15.835], [4.436, 1.871, 15.35], [3.753, 0.887, 21.388], [5.015, 4.973, 17.031], [4.864, 9.636, 21.101], [8.42, 8.068, 19.053], [7.585, 6.137, 20.906], [5.687, 6.23, 15.602], [4.692, 0.438, 17.965], [3.361, 1.984, 9.503], [8.83, 0.809, 19.266], [4.54, 7.925, 17.37], [-0.503, 1.018, 16.99], [7.453, 9.848, 18.779], [8.216, 1.011, 14.678], [4.273, 8.215, 10.011], [1.71, 9.604, 15.745], [-0.539, 7.804, 17.462], [5.072, 3.747, 15.355], [2.963, 8.249, 15.195], [7.239, 8.44, 12.75], [0.097, 10.692, 15.272], [0.813, 5.081, 16.105], [10.252, 3.49, 12.014], [1.095, 4.521, 18.908], [1.416, 6.984, 13.307], [2.876, 0.598, 14.827]]}, "run_times": ["melt and quench of 2 cells with the learned potential PET-MAD, 64 runs (163 atoms): 2,509 to 5,820 s each on 4 vCPUs (AMD EPYC, Intel Xeon).", "r²SCAN relaxation, 128 runs (163 atoms): 96 to 949 s each on 16 vCPUs (AMD EPYC, Intel Xeon).", "HSE06 single point, 4 runs (163 atoms): 372 to 1,101 s each on 16 vCPUs (AMD EPYC, Intel Xeon)."]}